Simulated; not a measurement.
{"formula": "Sr2TmBiO6", "space_group": "R-3", "property": "band gap", "method": {"name": "HSE06, without phonons or spin–orbit coupling, but for the values that name the coupling", "program": "our DFT code", "known_error": "In our tests on six semiconductors with 4f electrons in the core, HSE06's gap was narrower than the measured one, mostly an edge of absorption, by 0.35 eV on average and by up to 0.6."}, "notes": ["Real 4f levels can lie within the gap, and absorb light below it.", "Coordinates of k are in the reciprocal axes of the conventional cell.", "The remaining notes are on the crystal's structure and ground state.", "Tm is calculated as trivalent, with its 4f electrons held in the core, so their moment and levels are left out. Its PAW file is pslibrary's, regenerated with an added f projector that was set by agreement with VASP.", "Tm's empty 4f level may really lie below the conduction band, and narrow the gap.", "The ground state's values with spin–orbit coupling are our DFT code's without it, plus the changes that VASP finds in r²SCAN, since our DFT code can't add it with our PAW files that hold 4f electrons in the core."], "caution": "The crystal's structure or ground state is in some doubt; see the notes after the results.", "structure": {"cell": {"a": 5.944, "c": 14.335}, "sites": [["Sr", "6c", 0, 0, 0.2538], ["Tm", "3a", 0, 0, 0], ["Bi", "3b", 0, 0, 0.5], ["O", "18f", 0.0112, 0.428, 0.2499]], "relaxed_in": "r²SCAN", "starting_structure": "a calculated one from the Open Quantum Materials Database"}, "values": {"band_gap_eV": 3.83, "gap_type": "indirect", "valence_top_at": "zone-boundary point k = (0.5, 0, 0.5)", "conduction_bottom_at": "Γ", "least_direct_gap_eV": 4.04, "least_direct_gap_at": "zone-boundary point k = (0, 0.5, 1)", "band_gap_with_spin_orbit_eV": 3.84, "least_direct_gap_with_spin_orbit_eV": 4.06}, "ground_state": {"method": "r²SCAN", "program": "our DFT code", "energy_above_hull_meV_per_atom": 13, "band_gap_eV": 2.87, "band_gap_with_spin_orbit_eV": 2.88, "magnetic_order_without_4f_moments": "none"}, "notes_on_the_results": {"notes": ["The gap with spin–orbit coupling is HSE06's, plus the 0.01 eV that the coupling adds to the gap in VASP's r²SCAN on this structure. That is only an estimate. The least direct gap with it is estimated in the same way. The coupling can't be added in our DFT code, since our PAW files with 4f electrons in the core are only scalar-relativistic.", "The remaining notes are on the crystal's structure and ground state.", "The crystal lies 13 meV per atom above another structure of this formula, one from the Materials Project in space group P2_1/c."]}, "run_times": {"this_property": ["Our DFT code, HSE06 single point with band energies (10 atoms, 4×4×4 k-mesh, bands at 1 k-point): 40 s on 16 vCPUs (Intel Xeon)."]}}